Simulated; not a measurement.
{"material": "Fm-3m TaC(100) on I4₁/amd Zr₉S₂(001)", "family": "joints between two conductors", "design": {"substrate": "Zr9S2", "film": "TaC", "fit": 1}, "method": "One abrupt interface between two stoichiometric slabs in vacuum, at 0 K, with the film strained to the substrate. Indices are on the axes of each space group's standard setting. Each crystal was relaxed beforehand in r²SCAN+rVV10 in VASP. The learned potential PET-MAD ranked its faces and endings, and with D3 chose the arrangement, and but for magnetic metals and some other magnets set the film's thinning and inner displacements and each slab's far face, which DFT holds as they are. r²SCAN+rVV10 in our DFT code (PAW, 480 eV, dipole correction) relaxed up to 6 Å on each side of the interface, and the same atoms of each slab alone, for up to three pairs of endings. The values are those of the pair with the highest work of separation less the cost of its two cuts, which is the potential's less what the bare slabs gain in DFT.", "check_against_measurements": {"summary": "The works were compared with published values for 30 pairs. The 6 pairs of solid elements, whose values rest on estimated surface energies, were 0.27 J/m² off (root mean square), but the 24 of a metal on a carbide, nitride or boride, mostly measured as liquid drops and then raised by 28% (the median by which the solid metals' calculated surface energies exceed their liquids' measured surface tensions), were 1.3 J/m² too high on average, and their differences hardly beat predicting none (1.15 against 1.26 J/m²). The work functions of 41 faces, nearly all of elements, were 0.31 eV off, and 0.11 eV too low on average. Works between other compounds, and the distance, are unchecked. About a fifth of the library was added after this comparison: most of its magnets, ordered alloys and semimetals, every crystal of over 24 atoms, and those with Pr, Nd or a noble gas.", "properties": {"work of separation": {"bar": "missed, with an error in a change of 1.18 J/m², against a bar of 0.45 and 1.44 for predicting no change", "least_change_taken_as_resolved": "1.45 J/m²"}, "contact potential": {"bar": "missed, with an error in a change of 0.41 eV, against a bar of 0.30 and 0.82 for predicting no change", "least_change_taken_as_resolved": "0.45 eV"}}}, "warnings": ["Only those faces of Zr₉S₂ that have small cells were tried, so it may have one of lower energy.", "Nothing tests how far the two crystals would react in time, or whether this interface could be grown. Other faces, endings or oxygen contents can give very different values."], "caution": "Some of these results are doubtful; see the notes after them.", "substrate": {"formula": "Zr9S2", "space_group": "I4_1/amd", "lattice_lengths_A": [9.785, 9.785, 19.189], "face": "(001)", "cells_in_the_ending": 1, "outer_planes_before_relaxing": "Zr₂, Zr₅ at 0.9 Å, Zr at 1.2 Å, Zr₂ at 2.0 Å", "on_the_relaxed_bare_face": "each element's outermost atom lies at a depth of 0.0 Å for Zr and 3.2 Å for S", "bare_work_function_eV": 3.66}, "film": {"formula": "TaC", "space_group": "Fm-3m", "lattice_lengths_A": [4.455, 4.455, 4.455], "face": "(100)", "cells_in_the_ending": 1, "outer_planes_before_relaxing": "TaC, TaC at 2.2 Å", "on_the_relaxed_bare_face": "each element's outermost atom lies at a depth of 0.0 Å for C and 0.2 Å for Ta", "note": "The lattice lengths are the unstrained crystal's, and the bare levels the strained film's.", "bare_work_function_eV": 3.63}, "fit": "10 cells of TaC(100) on 1 of Zr₉S₂(001), with [021] along [100], in 95.7 Å² and 186 atoms; the film is strained by −1.8% and −1.8% in the plane and +0.6% along its normal", "values": {"work_of_separation_J_per_m2": 3.57, "shortest_distance_across_A": 2.21, "contact_potential_eV": -0.03}, "standard_errors": {}, "definitions": {"work_of_separation_J_per_m2": "The energy to part the interface into two relaxed slabs, with the film still strained.", "shortest_distance_across_A": "The shortest distance between an atom of the substrate and one of the film.", "contact_potential_eV": "The film's work function less the substrate's, on the bare faces that join."}, "search": ["the learned potential PET-MAD, with D3's dispersion, relaxed 32 placings of 2 pairs of endings, and has a work of separation of 3.72 J/m² for this one", "Zr₉S₂ ends, before relaxing and in one cell of its face, in Zr₂, Zr₅ at 0.9 Å, Zr at 1.2 Å, Zr₂ at 2.0 Å", "TaC ends, before relaxing and in one cell of its face, in TaC, TaC at 2.2 Å"], "other_endings": ["in the same DFT with Zr₉S₂ ending in Zr₂, Zr₂ at 0.7 Å, S₄ at 1.1 Å, Zr₂ at 1.4 Å, which ranks 1.49 J/m² behind: contact potential +0.02 eV and work of separation 2.10 J/m², with a bare work function of 3.61 eV for Zr₉S₂ and C–Zr nearest across (its joined cell's furthest atom, of Zr, moved 0.88 Å)"], "bonding": "shortest distance across 2.21 Å (C–Zr, the film's atom first); contacts within 1.17 times their covalent radii and 0.7 Å of both atoms' shortest: C–Zr 10.4 per nm² at 2.21–2.33 Å", "structure": {"cell_A": [[9.785, 0.0, 0.0], [0.0, 9.785, 0.0], [0.0, 0.0, 40.32]], "symbols": "Zr Zr Zr Zr S S S S Zr Zr Zr Zr Zr Zr Zr Zr Zr Zr Zr Zr Zr Zr Zr Zr Zr Zr S S S S Zr Zr Zr Zr Zr Zr Zr Zr Zr Zr Zr Zr Zr Zr Zr Zr Zr Zr S S S S Zr Zr Zr Zr Zr Zr Zr Zr Zr Zr Zr Zr Zr Zr Ta C Ta C Ta C Ta C Ta C Ta C Ta C Ta C Ta C Ta C Ta C Ta C Ta C Ta C Ta C Ta C Ta C Ta C Ta C Ta C Ta C Ta C Ta C Ta C Ta C Ta C Ta C Ta C Ta C Ta C Ta C Ta C Ta C Ta C Ta C Ta C Ta C Ta C Ta C Ta C Ta C Ta C Ta C Ta C Ta C Ta C Ta C Ta C Ta C Ta C Ta C Ta C Ta C Ta C Ta C Ta C Ta C Ta C Ta C Ta C", "substrate_atoms": 66, "positions_from_the_learned_potential_A": [[8.41, 4.89, 7.12], [1.37, 4.89, 7.12], [9.78, 1.94, 7.38], [9.78, 7.86, 7.38], [7.19, 7.24, 7.31], [7.19, 2.55, 7.31], [2.59, 2.55, 7.31], [2.59, 7.24, 7.31], [2.44, 0.0, 7.98], [7.34, 0.0, 7.98], [4.89, 7.91, 8.59], [4.89, 1.88, 8.59], [6.3, 4.89, 9.01], [3.49, 4.89, 9.0], [9.78, 4.89, 9.83], [7.94, 2.49, 9.88], [1.84, 2.49, 9.88], [1.84, 7.3, 9.88], [7.94, 7.3, 9.88], [0.0, 0.0, 9.87], [3.48, 0.0, 10.87], [6.3, 9.78, 10.86], [4.89, 6.58, 11.26], [4.89, 3.21, 11.26], [7.63, 4.89, 11.99], [2.15, 4.89, 11.99], [2.66, 7.55, 12.33], [2.66, 2.23, 12.33], [7.12, 2.23, 12.33], [7.12, 7.55, 12.33], [9.78, 2.74, 12.67], [9.78, 7.04, 12.67], [1.68, 0.0, 13.39], [8.11, 0.0, 13.39], [4.89, 8.35, 13.75], [4.89, 1.43, 13.75], [4.89, 4.89, 14.55], [7.34, 3.15, 14.73], [7.34, 6.64, 14.73], [2.45, 6.64, 14.73], [2.45, 3.15, 14.73], [0.0, 4.89, 14.91], [0.05, 1.37, 15.62], [9.75, 8.42, 15.67], [2.95, 9.69, 16.15], [6.87, 0.1, 16.17], [4.92, 7.49, 16.77], [4.85, 2.3, 16.75], [2.27, 2.24, 17.04], [2.44, 7.31, 17.76], [7.49, 7.53, 17.05], [7.27, 2.48, 17.82], [6.61, 5.03, 17.25], [3.13, 4.75, 17.25], [0.03, 3.48, 17.43], [9.71, 6.26, 17.43], [0.54, 8.37, 19.59], [9.14, 1.38, 19.59], [3.43, 9.23, 19.58], [4.39, 6.36, 19.67], [7.29, 7.4, 19.58], [6.23, 0.53, 19.56], [2.42, 2.36, 19.58], [5.31, 3.42, 19.67], [8.24, 4.37, 19.73], [1.48, 5.39, 19.73], [1.43, 5.37, 32.96], [3.38, 4.39, 33.2], [2.4, 7.32, 30.81], [1.42, 5.37, 30.89], [1.42, 5.36, 28.63], [9.25, 6.34, 28.63], [2.4, 7.33, 26.43], [1.42, 5.37, 26.39], [1.42, 5.37, 24.15], [2.4, 7.33, 24.19], [2.41, 7.33, 22.03], [1.42, 5.37, 21.94], [2.4, 2.43, 32.96], [4.36, 1.45, 33.2], [3.38, 4.39, 30.81], [2.4, 2.43, 30.89], [2.4, 2.43, 28.63], [0.44, 3.41, 28.63], [3.38, 4.39, 26.43], [2.4, 2.43, 26.37], [2.39, 2.42, 24.11], [3.37, 4.39, 24.19], [3.37, 4.38, 22.03], [2.4, 2.43, 21.85], [3.38, 9.28, 32.96], [5.34, 8.3, 33.2], [4.36, 1.45, 30.81], [3.38, 9.28, 30.89], [3.38, 9.28, 28.63], [1.42, 0.47, 28.63], [4.36, 1.45, 26.43], [3.38, 9.28, 26.37], [3.38, 9.28, 24.1], [4.35, 1.45, 24.17], [4.35, 1.45, 21.99], [3.39, 9.28, 21.84], [8.27, 4.39, 32.96], [0.45, 3.41, 33.2], [9.25, 6.34, 30.81], [8.27, 4.39, 30.89], [8.27, 4.39, 28.63], [6.31, 5.36, 28.63], [9.25, 6.35, 26.43], [8.27, 4.39, 26.39], [8.27, 4.39, 24.15], [9.25, 6.35, 24.18], [9.25, 6.36, 22.02], [8.27, 4.39, 21.94], [9.25, 1.46, 32.96], [1.43, 0.48, 33.2], [0.44, 3.41, 30.81], [9.25, 1.45, 30.89], [9.25, 1.45, 28.63], [7.29, 2.43, 28.63], [0.44, 3.41, 26.43], [9.25, 1.45, 26.37], [9.25, 1.44, 24.1], [0.44, 3.41, 24.18], [0.44, 3.39, 22.02], [9.24, 1.45, 21.84], [0.45, 8.31, 32.96], [2.4, 7.33, 33.2], [1.42, 0.47, 30.81], [0.44, 8.3, 30.89], [0.44, 8.3, 28.63], [8.27, 9.28, 28.63], [1.42, 0.47, 26.43], [0.44, 8.3, 26.37], [0.44, 8.32, 24.1], [1.42, 0.47, 24.16], [1.42, 0.47, 21.96], [0.45, 8.3, 21.84], [5.34, 3.41, 32.96], [7.3, 2.43, 33.2], [6.31, 5.37, 30.81], [5.33, 3.41, 30.89], [5.34, 3.41, 28.63], [3.38, 4.39, 28.63], [6.31, 5.37, 26.43], [5.33, 3.41, 26.39], [5.33, 3.41, 24.13], [6.31, 5.37, 24.19], [6.33, 5.38, 22.04], [5.33, 3.41, 21.91], [6.32, 0.48, 32.96], [8.27, 9.28, 33.2], [7.29, 2.43, 30.81], [6.31, 0.47, 30.89], [6.31, 0.47, 28.63], [4.36, 1.45, 28.63], [7.29, 2.43, 26.43], [6.31, 0.47, 26.37], [6.31, 0.47, 24.1], [7.29, 2.43, 24.19], [7.29, 2.42, 22.03], [6.3, 0.48, 21.83], [7.3, 7.33, 32.96], [9.25, 6.35, 33.2], [8.27, 9.28, 30.81], [7.29, 7.32, 30.89], [7.29, 7.32, 28.63], [5.34, 8.3, 28.63], [8.27, 9.28, 26.43], [7.29, 7.33, 26.37], [7.29, 7.34, 24.11], [8.27, 9.28, 24.16], [8.26, 9.28, 21.96], [7.3, 7.33, 21.86], [4.36, 6.35, 32.96], [6.32, 5.37, 33.2], [5.33, 8.3, 30.81], [4.36, 6.35, 30.89], [4.36, 6.34, 28.63], [2.4, 7.32, 28.63], [5.34, 8.3, 26.43], [4.36, 6.35, 26.39], [4.36, 6.35, 24.13], [5.33, 8.3, 24.17], [5.34, 8.3, 21.99], [4.36, 6.34, 21.91]], "relaxed_positions_A": [[8.41, 4.89, 7.12], [1.37, 4.89, 7.12], [9.78, 1.94, 7.38], [9.78, 7.86, 7.38], [7.19, 7.24, 7.31], [7.19, 2.55, 7.31], [2.59, 2.55, 7.31], [2.59, 7.24, 7.31], [2.44, 0.0, 7.98], [7.34, 0.0, 7.98], [4.89, 7.91, 8.59], [4.89, 1.88, 8.59], [6.3, 4.89, 9.01], [3.49, 4.89, 9.0], [9.78, 4.89, 9.83], [7.94, 2.49, 9.88], [1.84, 2.49, 9.88], [1.84, 7.3, 9.88], [7.94, 7.3, 9.88], [0.0, 0.0, 9.87], [3.48, 0.0, 10.87], [6.3, 9.78, 10.86], [4.89, 6.58, 11.26], [4.89, 3.21, 11.26], [7.63, 4.89, 11.99], [2.15, 4.89, 11.99], [2.66, 7.55, 12.33], [2.66, 2.23, 12.33], [7.12, 2.23, 12.33], [7.12, 7.55, 12.33], [9.78, 2.74, 12.67], [9.78, 7.04, 12.67], [1.68, 0.0, 13.39], [8.11, 0.0, 13.39], [4.89, 8.35, 13.75], [4.89, 1.43, 13.75], [4.89, 4.89, 14.55], [7.34, 3.15, 14.73], [7.34, 6.64, 14.73], [2.45, 6.64, 14.73], [2.45, 3.15, 14.73], [0.0, 4.89, 14.91], [0.05, 1.37, 15.63], [9.75, 8.41, 15.64], [2.89, 9.71, 16.13], [6.91, 0.08, 16.16], [4.94, 7.53, 16.79], [4.83, 2.26, 16.78], [2.25, 2.25, 17.04], [2.47, 7.29, 17.76], [7.51, 7.53, 17.05], [7.27, 2.49, 17.79], [6.6, 5.04, 17.28], [3.15, 4.74, 17.28], [0.03, 3.49, 17.47], [9.73, 6.28, 17.47], [0.6, 8.39, 19.58], [9.13, 1.38, 19.58], [3.5, 9.21, 19.6], [4.45, 6.36, 19.67], [7.33, 7.43, 19.57], [6.23, 0.56, 19.6], [2.41, 2.34, 19.57], [5.29, 3.43, 19.67], [8.25, 4.38, 19.76], [1.5, 5.39, 19.76], [1.44, 5.38, 33.01], [3.4, 4.4, 33.25], [2.42, 7.33, 30.86], [1.44, 5.38, 30.94], [1.44, 5.37, 28.68], [9.27, 6.35, 28.68], [2.42, 7.33, 26.43], [1.44, 5.37, 26.47], [1.44, 5.37, 24.21], [2.42, 7.33, 24.22], [2.43, 7.34, 22.09], [1.44, 5.37, 21.97], [2.42, 2.44, 33.01], [4.38, 1.46, 33.25], [3.4, 4.4, 30.86], [2.42, 2.44, 30.94], [2.42, 2.44, 28.68], [0.46, 3.42, 28.68], [3.4, 4.39, 26.43], [2.42, 2.44, 26.46], [2.42, 2.43, 24.21], [3.4, 4.4, 24.22], [3.39, 4.39, 22.09], [2.41, 2.44, 21.89], [3.4, 9.29, 33.01], [5.36, 8.31, 33.25], [4.38, 1.46, 30.86], [3.4, 9.29, 30.94], [3.4, 9.29, 28.68], [1.44, 0.48, 28.68], [4.38, 1.46, 26.43], [3.4, 9.29, 26.46], [3.4, 9.29, 24.19], [4.38, 1.46, 24.21], [4.37, 1.47, 22.06], [3.41, 9.29, 21.89], [8.29, 4.4, 33.01], [0.47, 3.42, 33.25], [9.27, 6.35, 30.86], [8.29, 4.4, 30.94], [8.29, 4.4, 28.68], [6.33, 5.37, 28.68], [9.27, 6.36, 26.43], [8.29, 4.4, 26.47], [8.3, 4.4, 24.21], [9.27, 6.36, 24.21], [9.27, 6.37, 22.08], [8.29, 4.4, 21.97], [9.27, 1.47, 33.01], [1.44, 0.49, 33.25], [0.46, 3.42, 30.86], [9.27, 1.46, 30.94], [9.27, 1.46, 28.68], [7.31, 2.44, 28.68], [0.47, 3.41, 26.43], [9.27, 1.46, 26.46], [9.27, 1.45, 24.19], [0.46, 3.41, 24.21], [0.46, 3.4, 22.08], [9.26, 1.46, 21.87], [0.47, 8.31, 33.01], [2.42, 7.33, 33.25], [1.44, 0.48, 30.86], [0.46, 8.31, 30.94], [0.46, 8.31, 28.68], [8.29, 9.29, 28.68], [1.44, 0.48, 26.43], [0.46, 8.31, 26.46], [0.46, 8.32, 24.19], [1.44, 0.48, 24.2], [1.45, 0.48, 22.04], [0.47, 8.31, 21.87], [5.36, 3.42, 33.01], [7.32, 2.44, 33.25], [6.33, 5.38, 30.86], [5.35, 3.42, 30.94], [5.36, 3.42, 28.68], [3.4, 4.4, 28.68], [6.33, 5.38, 26.43], [5.36, 3.42, 26.47], [5.35, 3.41, 24.21], [6.33, 5.37, 24.22], [6.34, 5.38, 22.09], [5.35, 3.42, 21.94], [6.34, 0.49, 33.01], [8.29, 9.29, 33.25], [7.31, 2.44, 30.86], [6.33, 0.48, 30.94], [6.33, 0.48, 28.68], [4.38, 1.46, 28.68], [7.31, 2.44, 26.42], [6.33, 0.48, 26.46], [6.33, 0.48, 24.19], [7.31, 2.44, 24.22], [7.3, 2.43, 22.09], [6.32, 0.48, 21.89], [7.32, 7.34, 33.01], [9.27, 6.36, 33.25], [8.29, 9.29, 30.86], [7.31, 7.33, 30.94], [7.31, 7.33, 28.68], [5.36, 8.31, 28.68], [8.29, 9.29, 26.43], [7.31, 7.33, 26.46], [7.31, 7.34, 24.21], [8.29, 9.29, 24.2], [8.29, 9.29, 22.04], [7.32, 7.33, 21.89], [4.38, 6.36, 33.01], [6.34, 5.38, 33.25], [5.35, 8.31, 30.86], [4.38, 6.35, 30.94], [4.38, 6.35, 28.68], [2.42, 7.33, 28.68], [5.36, 8.31, 26.43], [4.38, 6.35, 26.47], [4.38, 6.36, 24.21], [5.35, 8.31, 24.21], [5.36, 8.3, 22.06], [4.39, 6.35, 21.94]], "largest_force_eV_per_A": 0.063}, "notes_on_the_results": {"warnings": ["The joined cell has rearranged, moving an atom of Zr in Zr₉S₂ by 1.9 Å, and another search could end elsewhere.", "In the joined cell, through much of the slab of Zr₉S₂, some distances between neighbours have changed by about 0.5 Å beyond any strain, so it may no longer have the structure that is named."]}, "run_times": ["structure search with the learned potential PET-MAD and D3 (186 atoms): 400 s on 16 vCPUs (AMD EPYC).", "r²SCAN+rVV10 relaxation of a slab in our DFT code, 5 runs (66 to 186 atoms): 86 to 606 s each on 16 vCPUs (AMD EPYC, Intel Xeon).", "r²SCAN+rVV10 single point of a slab in our DFT code, 2 runs (186 atoms): 230 to 276 s each on 60 vCPUs (AMD EPYC, Intel Xeon).", "r²SCAN+rVV10 single point of a slab in our DFT code, 3 runs (66 to 120 atoms): 78 to 173 s each on 16 vCPUs (AMD EPYC, Intel Xeon)."]}